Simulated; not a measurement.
{"material": "amorphous SiO₂/largely crystalline HfO₂ with an oxide layer of 75% W and 25% Lu", "family": "dipole layers between amorphous silica and largely crystalline hafnia", "design": {"dopant": "Lu", "codopant": "W", "share": 75}, "added_cations_1e14_per_cm2": {"Lu": 1.81, "W": 5.44}, "method": "Learned potentials made this structure. NEP89 quenched the two films, and PET-MAD relaxed them, and then, with every mass set to 25 u, melted the middle of the stack at 5000 K, held it at 3200 K for 4.5 ps, cooled it to 1400 K in 9 ps and then to 100 K, and relaxed it. r²SCAN at 500 eV (PAW, Γ point, dipole correction) then relaxed it for up to 12 steps, towards 0.12 eV/Å. Atoms tagged 0 stayed where the potentials put them, and those tagged 2 moved as one body. The undoped stacks' and crystalline oxides' values were calculated beforehand in the DFT code, with the same PAW files. A threshold shift is the vacuum step of a blank, which is the same stack with a layer of HfO₂, less this stack's.", "check_against_measurements": "This method missed its check: for six elements, differences between mean shifts were 0.32 V off, where 0.25 was allowed and predicting no change gives 0.44. That supports a large change's direction, and not its size. The other quantities are unchecked. No measured shift was compared for Lu. No measured shift was compared for W.", "limits": "There is no silicon channel, gate metal or fixed charge, and the layer was put at the interface by hand. The potentials have no explicit long-range electrostatics. PET-MAD's energies favour large dipoles more than r²SCAN's do, so it probably exaggerates differences between layers. The slab's free faces can set its gap. The melt's height is fixed by an assumed volume for each oxide, which the added thickness mostly repeats.", "note": "This is one small glass. Its step scatters from glass to glass by 0.6 to 1.2 V, depending on the layer, so only the mean of many is a prediction. A state's shares are as the DFT code divides it among the atoms, and another division would give other shares.", "zero_of_the_shifts": "The blank only adds HfO₂ to HfO₂, which should shift nothing, yet its vacuum step lies 0.26 ± 0.05 V from that of the stack with no layer, for an unknown cause. So the zero of these shifts is unsure by about that much, and those from the blank were mostly more negative than the measured ones. This layer's mean shift is negative from the blank and positive from the stack with no layer, so the calculation doesn't show which way it moves a threshold.", "threshold_shift_of_all_cells_V": {"mean": -0.038, "standard_error": 0.074, "cells": 126, "mean_from_the_stack_with_no_layer": 0.243}, "r2SCAN": {"vacuum_step_hafnia_less_silica_eV": -0.004, "slab_gap_eV": 2.067, "highest_filled_state_shares": {"O": 0.96, "Si": 0.0, "Hf": 0.04, "W": 0.0, "Lu": 0.0}, "lowest_empty_state_shares": {"O": 0.4, "Si": 0.02, "Hf": 0.01, "W": 0.56, "Lu": 0.0}, "threshold_shift_V": -1.05, "largest_force_left_eV_per_angstrom": 0.114, "dopants": {"Lu": {"effective_coordination_number": 5.37, "oxygen_bond_angstrom": 2.201, "share_of_its_oxygens_on_Si": 0.0, "share_of_its_oxygens_on_Hf": 0.55}, "W": {"effective_coordination_number": 4.36, "oxygen_bond_angstrom": 1.822, "share_of_its_oxygens_on_Si": 0.19, "share_of_its_oxygens_on_Hf": 0.56}}, "Si_O_Si_bridges": 45, "oxygens_on_one_Si": 6, "O_O_bonds": 0}, "structure_from_the_learned_potentials": {"cell_angstrom": [10.5, 10.5, 30.0], "elements": "O Si O O O Si Si Si Si O O Si O O Si O O Si O O O Si O O O O O Si Si Si O O O O O Si O Si O Si O O O Si Si O O O Si Si O O Si O Si O O O O O O Si O O Si O O O O O O Si Hf O O Hf O Hf O Hf O O Hf O Hf O O O O O Hf Hf Hf O O Hf O O O Hf O Hf O Hf O O O O Hf Hf Hf Hf O Hf O O O Hf O O O O O Hf O Hf O O O O Hf O O O O Hf O O O O O Hf O O O O O O W O O W O O W O O O W O O O O Lu O O O W O Lu W O O", "tags": "00010110100001111010110111100011010001011100000110011110100001100101011122221121112222111111222122112222111122111222211221212211111221112122221111111111111111111111111111111", "positions_angstrom": [[9.705, 2.914, 5.1], [5.353, 4.503, 6.511], [2.316, 9.972, 5.625], [6.285, 3.611, 10.383], [0.91, 6.389, 7.441], [9.193, 6.046, 11.741], [4.932, 9.208, 12.924], [0.956, 6.766, 5.841], [1.447, 7.068, 11.422], [6.154, 0.969, 7.706], [7.594, 1.298, 5.538], [10.492, 2.656, 8.25], [0.578, 3.699, 7.155], [7.747, 8.58, 9.903], [5.025, 2.733, 10.894], [1.422, 7.231, 9.808], [2.212, 10.166, 10.014], [9.18, 1.547, 5.877], [5.535, 9.932, 9.672], [6.654, 5.392, 6.132], [1.285, 3.35, 11.335], [2.41, 9.932, 11.605], [1.204, 1.643, 8.628], [9.61, 9.93, 12.698], [1.928, 9.344, 14.586], [5.556, 2.099, 12.333], [9.488, 4.464, 11.959], [7.882, 5.614, 7.137], [3.874, 9.891, 6.161], [2.011, 6.292, 8.626], [10.495, 6.917, 12.12], [6.349, 6.247, 9.765], [5.508, 2.968, 5.994], [2.32, 5.754, 11.749], [10.183, 0.298, 5.527], [0.75, 9.684, 6.09], [4.953, 0.424, 5.459], [7.724, 7.076, 9.408], [9.308, 1.839, 7.475], [2.423, 4.4, 10.883], [10.135, 10.487, 10.049], [3.811, 3.701, 11.22], [0.666, 5.363, 5.018], [6.073, 1.426, 6.141], [3.725, 6.947, 6.324], [9.153, 5.271, 6.292], [5.13, 4.514, 8.132], [2.257, 4.826, 9.311], [10.188, 3.252, 11.156], [10.303, 4.247, 5.834], [4.221, 5.457, 5.866], [9.873, 3.318, 9.577], [0.956, 0.084, 9.077], [7.695, 0.317, 11.095], [6.318, 4.712, 9.216], [3.804, 10.355, 7.726], [9.604, 1.911, 11.824], [2.442, 7.147, 5.388], [4.506, 8.368, 6.087], [0.769, 9.697, 7.724], [0.193, 8.203, 5.624], [6.745, 9.572, 10.654], [6.172, 8.825, 11.969], [7.91, 7.113, 7.788], [4.909, 0.551, 8.675], [2.075, 8.402, 11.998], [7.689, 4.542, 8.358], [4.516, 1.745, 9.71], [3.37, 6.848, 7.92], [3.945, 10.153, 12.041], [8.925, 6.306, 10.17], [9.3, 0.373, 11.391], [0.85, 6.708, 24.543], [0.842, 2.706, 22.975], [0.85, 5.231, 23.159], [4.348, 1.454, 24.556], [2.665, 4.146, 21.362], [2.243, 6.857, 18.436], [2.6, 5.557, 24.975], [2.332, 10.204, 19.477], [7.862, 1.393, 14.221], [7.586, 3.932, 14.345], [6.098, 4.117, 23.449], [6.1, 0.306, 24.982], [0.847, 1.451, 24.555], [7.846, 10.484, 23.161], [3.929, 0.758, 18.287], [0.618, 5.959, 19.639], [8.731, 1.657, 19.515], [8.663, 7.146, 20.439], [4.431, 4.747, 20.674], [5.294, 9.551, 17.866], [7.849, 6.707, 24.546], [4.345, 7.955, 22.968], [0.848, 10.486, 23.154], [7.781, 9.07, 20.176], [2.597, 2.748, 24.93], [7.844, 2.707, 22.97], [5.826, 6.382, 20.933], [4.504, 2.539, 17.536], [6.101, 7.997, 24.923], [7.848, 1.456, 24.554], [4.349, 10.482, 23.167], [2.598, 4.115, 23.454], [9.603, 9.293, 21.25], [5.348, 2.233, 15.422], [1.027, 8.488, 19.373], [8.853, 9.762, 18.454], [6.098, 9.369, 23.451], [9.597, 9.372, 23.44], [3.176, 7.821, 15.385], [10.331, 8.914, 17.282], [6.7, 0.191, 16.818], [4.349, 6.702, 24.55], [2.592, 8.0, 24.921], [9.591, 2.751, 24.932], [7.844, 7.957, 22.961], [0.098, 7.579, 20.918], [9.484, 4.4, 21.378], [9.599, 5.562, 24.973], [4.348, 5.231, 23.16], [0.174, 3.536, 18.674], [9.599, 8.002, 24.911], [10.414, 1.566, 18.521], [4.345, 2.703, 22.97], [2.597, 9.368, 23.446], [4.543, 8.868, 16.256], [3.403, 6.444, 20.075], [6.232, 8.224, 19.034], [0.32, 1.314, 14.735], [4.648, 8.038, 20.708], [9.6, 0.307, 24.971], [6.099, 5.556, 24.974], [2.878, 9.355, 21.217], [6.614, 6.493, 15.356], [7.708, 5.344, 20.95], [2.594, 0.305, 24.974], [8.234, 4.898, 19.036], [7.848, 5.234, 23.158], [0.851, 7.956, 22.957], [6.095, 2.748, 24.925], [9.596, 4.119, 23.454], [3.657, 8.684, 18.869], [6.136, 9.246, 21.366], [9.047, 1.674, 16.935], [4.206, 3.795, 18.948], [2.465, 5.989, 14.511], [7.937, 6.421, 12.681], [7.53, 1.225, 18.106], [5.574, 10.347, 13.988], [1.627, 8.051, 16.852], [6.819, 5.532, 13.945], [3.207, 3.423, 16.255], [9.59, 7.001, 17.665], [9.726, 5.235, 18.093], [4.287, 8.01, 13.697], [9.215, 4.498, 16.591], [5.269, 5.135, 13.325], [0.439, 10.212, 14.06], [1.018, 0.042, 17.786], [9.923, 9.338, 15.373], [3.393, 6.221, 16.848], [0.771, 3.969, 15.069], [0.819, 3.47, 20.807], [6.224, 3.992, 21.28], [6.583, 0.259, 19.351], [1.3, 1.407, 20.029], [6.138, 1.55, 14.009], [6.513, 2.685, 17.9], [9.324, 2.896, 15.121], [2.14, 4.827, 15.82], [1.146, 5.395, 17.276], [1.454, 0.363, 12.496]]}, "structure_after_r2SCAN": {"cell_angstrom": [10.5, 10.5, 30.0], "elements": "O Si O O O Si Si Si Si O O Si O O Si O O Si O O O Si O O O O O Si Si Si O O O O O Si O Si O Si O O O Si Si O O O Si Si O O Si O Si O O O O O O Si O O Si O O O O O O Si Hf O O Hf O Hf O Hf O O Hf O Hf O O O O O Hf Hf Hf O O Hf O O O Hf O Hf O Hf O O O O Hf Hf Hf Hf O Hf O O O Hf O O O O O Hf O Hf O O O O Hf O O O O Hf O O O O O Hf O O O O O O W O O W O O W O O O W O O O O Lu O O O W O Lu W O O", "tags": "00010110100001111010110111100011010001011100000110011110100001100101011122221121112222111111222122112222111122111222211221212211111221112122221111111111111111111111111111111", "positions_angstrom": [[9.705, 2.914, 5.1], [5.353, 4.503, 6.511], [2.316, 9.972, 5.625], [6.284, 3.629, 10.376], [0.91, 6.389, 7.441], [9.203, 6.091, 11.747], [4.902, 9.447, 12.978], [0.956, 6.766, 5.841], [1.477, 7.114, 11.43], [6.154, 0.969, 7.706], [7.594, 1.298, 5.538], [10.492, 2.656, 8.25], [0.578, 3.699, 7.155], [7.698, 8.573, 9.961], [5.026, 2.753, 10.892], [1.446, 7.249, 9.808], [2.201, 10.156, 9.989], [9.18, 1.547, 5.877], [5.498, 9.9, 9.65], [6.654, 5.392, 6.132], [1.257, 3.404, 11.354], [2.366, 10.002, 11.596], [1.204, 1.643, 8.628], [9.518, 10.024, 12.654], [1.825, 9.705, 14.559], [5.56, 2.207, 12.339], [9.458, 4.5, 11.966], [7.882, 5.614, 7.137], [3.874, 9.891, 6.161], [2.011, 6.292, 8.626], [10.513, 6.941, 12.106], [6.342, 6.253, 9.755], [5.508, 2.968, 5.994], [2.345, 5.791, 11.741], [10.183, 0.298, 5.527], [0.75, 9.684, 6.09], [4.953, 0.424, 5.459], [7.711, 7.092, 9.412], [9.308, 1.839, 7.475], [2.413, 4.428, 10.884], [10.098, 10.507, 10.003], [3.79, 3.704, 11.181], [0.666, 5.363, 5.018], [6.073, 1.426, 6.141], [3.725, 6.947, 6.324], [9.153, 5.271, 6.292], [5.13, 4.514, 8.132], [2.233, 4.829, 9.306], [10.168, 3.302, 11.14], [10.303, 4.247, 5.834], [4.221, 5.457, 5.866], [9.89, 3.377, 9.552], [0.943, 0.086, 9.072], [7.651, 0.39, 10.976], [6.316, 4.718, 9.212], [3.804, 10.355, 7.726], [9.534, 1.968, 11.748], [2.442, 7.147, 5.388], [4.506, 8.368, 6.087], [0.769, 9.697, 7.724], [0.193, 8.203, 5.624], [6.703, 9.611, 10.662], [6.135, 8.987, 12.035], [7.91, 7.113, 7.788], [4.909, 0.551, 8.675], [2.065, 8.467, 12.014], [7.689, 4.542, 8.358], [4.541, 1.749, 9.709], [3.37, 6.848, 7.92], [3.884, 10.305, 12.036], [8.914, 6.327, 10.178], [9.242, 0.429, 11.322], [0.618, 7.186, 24.478], [0.61, 3.184, 22.91], [0.618, 5.709, 23.094], [4.116, 1.932, 24.49], [2.436, 4.618, 21.292], [2.005, 7.256, 18.394], [2.368, 6.036, 24.91], [2.138, 10.653, 19.422], [7.847, 1.495, 14.321], [7.191, 3.868, 14.132], [5.866, 4.596, 23.384], [5.868, 0.784, 24.916], [0.615, 1.929, 24.49], [7.614, 10.963, 23.096], [3.755, 1.209, 18.239], [0.393, 6.386, 19.559], [8.602, 2.052, 19.463], [8.449, 7.582, 20.386], [4.214, 5.188, 20.625], [5.089, 9.985, 17.848], [7.617, 7.185, 24.48], [4.113, 8.433, 22.902], [0.616, 10.964, 23.088], [7.559, 9.484, 20.177], [2.365, 3.226, 24.864], [7.612, 3.186, 22.904], [5.604, 6.826, 20.885], [4.362, 2.97, 17.491], [5.869, 8.475, 24.858], [7.616, 1.934, 24.488], [4.117, 10.96, 23.101], [2.366, 4.594, 23.388], [9.403, 9.731, 21.185], [5.226, 2.483, 15.426], [0.808, 8.912, 19.312], [8.628, 10.153, 18.425], [5.866, 9.847, 23.386], [9.365, 9.85, 23.374], [3.03, 8.185, 15.39], [10.134, 9.317, 17.273], [6.575, 0.535, 16.79], [4.117, 7.18, 24.485], [2.36, 8.478, 24.855], [9.359, 3.23, 24.866], [7.612, 8.435, 22.895], [-0.114, 8.018, 20.866], [9.262, 4.881, 21.31], [9.367, 6.04, 24.908], [4.116, 5.709, 23.095], [-0.049, 3.996, 18.588], [9.367, 8.481, 24.845], [10.263, 2.024, 18.455], [4.113, 3.182, 22.905], [2.365, 9.846, 23.38], [4.373, 9.26, 16.247], [3.19, 6.883, 20.001], [6.022, 8.664, 19.0], [0.219, 1.653, 14.566], [4.419, 8.474, 20.674], [9.368, 0.786, 24.906], [5.867, 6.034, 24.908], [2.62, 9.795, 21.164], [6.372, 6.433, 15.244], [7.487, 5.779, 20.88], [2.362, 0.784, 24.909], [8.014, 5.343, 18.941], [7.616, 5.713, 23.093], [0.619, 8.435, 22.892], [5.863, 3.226, 24.859], [9.364, 4.598, 23.389], [3.451, 9.147, 18.839], [5.89, 9.699, 21.308], [8.907, 2.064, 16.88], [4.042, 4.228, 18.896], [2.243, 6.386, 14.457], [7.966, 6.468, 12.717], [7.371, 1.576, 18.083], [5.514, 10.622, 13.989], [1.439, 8.471, 16.82], [6.642, 5.603, 13.772], [3.103, 3.871, 16.182], [9.376, 7.41, 17.576], [9.488, 5.633, 17.966], [4.242, 8.265, 13.767], [8.964, 4.895, 16.45], [5.146, 5.467, 12.967], [0.319, 10.5, 13.998], [0.815, 0.459, 17.752], [9.807, 9.692, 15.328], [3.19, 6.605, 16.81], [0.615, 4.282, 15.051], [0.593, 3.937, 20.753], [6.008, 4.441, 21.206], [6.382, 0.713, 19.34], [1.146, 1.898, 19.95], [6.142, 1.819, 14.072], [6.371, 3.054, 17.844], [9.177, 3.171, 15.064], [1.953, 5.217, 15.764], [0.92, 5.815, 17.174], [1.343, 0.466, 12.365]]}, "run_times": ["melt and quench of 2 cells with the learned potential PET-MAD, 64 runs (173 atoms): 2,756 to 6,761 s each on 4 vCPUs (AMD EPYC, Intel Xeon).", "r²SCAN relaxation, 127 runs (173 atoms): 136 to 1,190 s each on 16 vCPUs (AMD EPYC, Intel Xeon).", "HSE06 single point, 4 runs (173 atoms): 491 to 932 s each on 16 vCPUs (AMD EPYC, Intel Xeon)."]}